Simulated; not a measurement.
{"formula": "Mg2Zr5O12", "space_group": "P-1", "property": "orbital make-up of the electronic states", "method": {"name": "r²SCAN, with Löwdin's projections of the states", "program": "our DFT code", "known_error": "In our tests on 61 crystals, our DFT code and VASP agreed within 0.05 eV on a centre and 1 point on a share nine times in ten, but another choice of orbitals often changes a share by 10 to 60% of itself, and typically moves a centre by 0.1 eV, or by 0.3 for an early metal's d and 0.7 for a metal's p."}, "notes": ["Our DFT code projects the states on free atoms' orbitals, made orthogonal by Löwdin's method, and our own script averages over energy, so counts and shares are approximate.", "A shell's centre is the mean energy of the middle 80% of its filled states, over all its element's atoms, and its marks are the means around their 10% and 90% points. Its count includes its share of the bonds, so a formally empty shell has one too.", "What a shell has below the lowest energy that is counted, as in the 2s bands of N, O and F, is left out, so its count can be short.", "Energies are from the valence-band top, and states are counted down to −12 eV. A shell may have gaps between its marks, so its centre is a mean and needn't be a level. Weight in a distant band can pull a mark far out, and the centre too.", "The shares of the highest filled and the lowest empty state are means over any states that are degenerate with them. Those within 0.3 eV can differ, since a flatter band nearby can outweigh that state.", "The rest of the states lies in shells that aren't named, such as most elements' outer s, or in no orbital, as between the atoms. Most metals' empty p shells aren't projected on, so their neighbours' counts and shares take in part of that weight.", "The remaining notes are on the crystal's structure and ground state.", "The gap in r²SCAN is typically 20 to 30% too narrow, by our tests."], "structure": {"cell": {"a": 6.071, "b": 6.171, "c": 12.417, "alpha": 99.52, "beta": 99.45, "gamma": 98.89}, "sites": [["Mg", "2i", 0.0965, 0.1372, 0.4097], ["Mg", "2i", 0.3614, 0.6789, 0.9538], ["Zr", "2i", 0.1135, 0.1457, 0.9116], ["Zr", "2i", 0.1784, 0.3908, 0.6808], ["Zr", "2i", 0.2011, 0.3858, 0.1798], ["Zr", "2i", 0.3646, 0.6998, 0.4491], ["Zr", "2i", 0.4868, 0.9929, 0.7523], ["O", "2i", 0.0529, 0.413, 0.8356], ["O", "2i", 0.0727, 0.8129, 0.4594], ["O", "2i", 0.0786, 0.8197, 0.9565], ["O", "2i", 0.0868, 0.4187, 0.3397], ["O", "2i", 0.1635, 0.064, 0.7106], ["O", "2i", 0.189, 0.0531, 0.1909], ["O", "2i", 0.3136, 0.421, 0.039], ["O", "2i", 0.3278, 0.4511, 0.5473], ["O", "2i", 0.4101, 0.674, 0.7813], ["O", "2i", 0.4265, 0.6816, 0.2847], ["O", "2i", 0.4347, 0.0829, 0.4101], ["O", "2i", 0.441, 0.1098, 0.9092]], "relaxed_in": "r²SCAN", "starting_structure": "a calculated one from the Materials Project"}, "values": {"filled_shells": {"Zr 4d": {"electrons_per_atom": 1.7, "centre_eV": -3.04, "lower_mark_eV": -4.2, "upper_mark_eV": -1.2}, "O 2p": {"electrons_per_atom": 5.0, "centre_eV": -2.01, "lower_mark_eV": -3.9, "upper_mark_eV": -0.4}}, "shares_within_0.3_eV_of_the_valence_band_top_percent": {"O 2p": 95, "Zr 4d": 2, "the rest": 2}, "shares_within_0.3_eV_of_the_conduction_band_bottom_percent": {"Zr 4d": 85, "O 2p": 11, "the rest": 4}, "shares_of_the_highest_filled_state_percent": {"O 2p": 96, "Zr 4d": 2, "the rest": 2}, "shares_of_the_lowest_empty_state_percent": {"Zr 4d": 88, "O 2p": 10, "the rest": 2}}, "ground_state": {"method": "r²SCAN", "program": "our DFT code", "energy_above_hull_meV_per_atom": 44, "magnetic_order": "none"}, "run_times": {"this_property": ["Our DFT code, r²SCAN single point with density of states (38 atoms, 75 k-points, 500-point k-mesh for the density of states): 2.7 min on 16 vCPUs (AMD EPYC)."]}}